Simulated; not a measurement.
{"title": "Diffusion of In through TiAl₃, by Al vacancies", "series": ["Guests in TiAl₃, on the Al site", "In in intermetallic compounds, on a host atom's site"], "method": "Plane-wave PAW DFT in our DFT code, in a neutral periodic cell of the ideal crystal, of fixed size, at 0 K, with no zero-point energy or spin–orbit coupling. The learned potential PET-MAD-S 1.6 proposed starting structures, and gives none of the values. r²SCAN relaxed them with quicker settings: a 2×2×2 k-mesh, a smearing of 0.2 eV, coarser grids, larger cores for a host's late metals, and plane waves that fade out around 390 eV. r²SCAN's energies are single points at those structures, on a 6×6×5 mesh (interpolated from a coarser one) with that cutoff at 390 eV and a search for lower electronic and magnetic states, and are extrapolated from a smearing of 0.1 eV to none. PBEsol, RPBE and optB86b-vdW gave single points on the coarse mesh, with spin only where r²SCAN has moments and with those structures stretched to each one's own lattice, and take r²SCAN's correction for the mesh.", "search": "The potential found 17 forms and tried 68 paths between them. r²SCAN then made 16 relaxations, screened the saddles that could matter by single points, and made 10 climbing-image elastic bands, from bent starts. No saddle's vibrations were calculated. The search allows one vacancy, within 5.2 Å of the guest, and at most one host atom on a wrong site, so it leaves out clusters of vacancies. This is diffusion through the perfect lattice, while in a real film grain boundaries are often much faster.", "definitions": "The migration barrier is the highest saddle of the lowest path found on which the guest can travel without end, over the defect's lowest form. The pair has to travel as a whole, so the vacancy must also get round the guest, or leave it and come back. A binding energy is positive where the two attract. The activation energies are the highest saddle over the lone guest on its site, with and without the cost of making the vacancy, and hold at low temperature while few guests are paired. But where a vacancy costs less than the binding energy, most guests on these sites are paired in equilibrium, so the one with equilibrium vacancies counts from the pair, and equals the migration barrier. Clusters aren't allowed for. A guest that prefers another sort of site has to pay that difference too. A removed host atom goes to a reservoir at either of two limits. Each is where the host meets that pure element (hexagonal close-packed Ti; face-centred cubic Al) or, if that comes first, where the other element's vacancies cost nothing. Each method has its own limits, which are named as in r²SCAN. These are outer bounds, which ignore antisites, the host's other compounds and any that the guest would form. A relaxation volume is by how much the defect would swell the crystal at a fixed shape (which the bulk modulus also assumes), and directions are on the conventional cell's three axes.", "known_errors": "Against measurements, the main method's activation energies with equilibrium vacancies, taken at a pure element's chemical potential or midway between the two and not at these records' narrower limits, were 51% off on average (2.25 eV, and at worst 101% too high, for Mo in MoSi₂) for 10 cases in TiC, ZrC, NbC, NiAl, MoSi₂, TiSi₂, CoSi₂ and TiN, and 9 were too high. That misses our mark for the values. The other functionals erred alike. The cell's size and the search's limits explain a part. The rest, which wasn't tested, is probably that real samples are off stoichiometry, and diffuse by clusters of defects or along boundaries. So diffusion in a real film may be many decades faster. The barrier wasn't checked apart from the other terms. In tests, a final mesh 1.6 times as dense moved 9 barriers by 0.01 eV on average (0.4% of their size, and 0.03 eV at most), and 21 vacancies' formation energies by 0.03 eV on average (1.4% of their size, and 0.13 eV at most). Cells of twice the size moved 14 barriers by 0.09 eV on average (3.0% of their size, and 0.39 eV at most), and 12 vacancies' formation energies by 0.07 eV on average (2.3% of their size, and 0.29 eV at most). VASP in our DFT code's place moved 7 barriers by 0.01 eV on average (0.3% of their size, and 0.02 eV at most), and 4 vacancies' formation energies by 0.01 eV on average (0.3% of their size, and 0.02 eV at most). The search can miss a lower path or form. Of 53 routes that a test searched again, twice as hard and with other potentials, 4 ended with a saddle or a resting form over 0.1 eV lower, and 2 with one that much higher, by up to 23% of the barrier. Binding energies are less sure in proportion. The denser mesh moved 7 of them by 0.03 eV on average (9% of their size, and 0.06 eV at most), and the larger cells moved 10 by 0.04 eV (10%, and 0.14 eV at most).", "doubts": ["Some of these results are doubtful; see the notes after them."], "host": {"name": "TiAl₃", "structure": "TiAl₃ type", "space_group": "I4/mmm (139)", "r²SCAN lattice constants, Å": [3.825, 3.825, 8.56], "r²SCAN bulk modulus, GPa": 115, "supercell": "108 sites, at least 11.48 Å from their images", "formation energy, eV per atom": {"r²SCAN": -0.44, "PBEsol": -0.4, "RPBE": -0.39, "optB86b-vdW": -0.4}, "r²SCAN mean Bader charges, e": {"Ti": 0.9, "Al": -0.3}, "r²SCAN chemical potentials, in eV from the pure elements'": {"Ti-rich": {"Ti": 0.0, "Al": -0.58}, "Al-rich": {"Ti": -1.74, "Al": 0.0}}}, "values": {"migration barrier, eV": {"r²SCAN": 0.98, "PBEsol": 0.77, "RPBE": 0.82, "optB86b-vdW": 0.74}, "vacancy's formation energy, eV": {"against pure Al": {"r²SCAN": 2.55, "PBEsol": 2.56, "RPBE": 2.28, "optB86b-vdW": 2.44}, "Ti-rich": {"r²SCAN": 1.97, "PBEsol": 2.02, "RPBE": 1.76, "optB86b-vdW": 1.9}, "Al-rich": {"r²SCAN": 2.55, "PBEsol": 2.56, "RPBE": 2.28, "optB86b-vdW": 2.44}}, "activation energy with equilibrium vacancies, eV": {"Ti-rich": {"r²SCAN": 2.75, "PBEsol": 2.62, "RPBE": 2.4, "optB86b-vdW": 2.47}, "Al-rich": {"r²SCAN": 3.33, "PBEsol": 3.16, "RPBE": 2.92, "optB86b-vdW": 3.01}}, "binding energy of the lowest pair, eV": {"r²SCAN": 0.2, "PBEsol": 0.17, "RPBE": 0.18, "optB86b-vdW": 0.17}, "activation energy at a fixed concentration of vacancies, eV": {"r²SCAN": 0.79, "PBEsol": 0.61, "RPBE": 0.64, "optB86b-vdW": 0.57}, "the path's highest hop that moves the guest": {"in which": "the guest moves 2.4 Å", "its top over the lowest pair, eV": {"r²SCAN": 0.76, "PBEsol": 0.63, "RPBE": 0.6, "optB86b-vdW": 0.57}}, "directions": "That barrier is for travel within the (0 0 1) plane or any equivalent. A vacancy that goes further than 5.2 Å from the guest wasn't tried, and might open more directions at that barrier.", "migration barrier in all three dimensions (an upper bound), eV": {"r²SCAN": 1.5, "PBEsol": 1.35, "RPBE": 1.29, "optB86b-vdW": 1.27}, "agreement": "r²SCAN, PBEsol, RPBE and optB86b-vdW put the migration barrier from 0.74 to 0.98 eV, a spread of 24% of r²SCAN's value."}, "rates": {"about": "Each is log₁₀ of a rate in s⁻¹, as ν exp(−E/kT) with that functional's energy. ν is 4.5 THz, the frequency in a sine-shaped well of the limiting hop's r²SCAN height, length and mass. That leaves out the entropy and the number of equivalent hops, which can add two or more decades, and an error of 0.1 eV is 0.75 decades at 400 °C.", "one pair's passages over the highest saddle": {"100 °C": {"r²SCAN": -0.6, "PBEsol": 2.2, "RPBE": 1.6, "optB86b-vdW": 2.7}, "400 °C": {"r²SCAN": 5.3, "PBEsol": 6.9, "RPBE": 6.5, "optB86b-vdW": 7.1}, "800 °C": {"r²SCAN": 8.0, "PBEsol": 9.0, "RPBE": 8.8, "optB86b-vdW": 9.2}}}, "the lowest form, in r²SCAN": {"form": "The guest is on a site of Al, 0.1 Å from its centre. Empty site: Al (2.8 Å from the guest).", "guest's nearest atoms' distances, Å": {"Al": [2.74, 2.74, 2.8, 2.8, 2.89, 2.96, 2.96], "Ti": [2.87, 2.87, 2.92, 2.99]}, "guest's Bader charge, e": -1.12, "guest's Bader volume, Å³": 25.2, "guest's moment, μB": 0.0, "relaxation volume, Å³": 4.6, "atoms around the guest (x y z from it, Å)": "Al -1.97 1.90 -0.07; Al 1.97 1.90 -0.07; Al 1.95 -2.01 -0.08; Al -1.95 -2.01 -0.08; Ti -1.97 -0.09 2.09; Ti 1.97 -0.09 2.09; Al 0.00 -1.97 2.12; Ti 0.00 1.87 -2.23; Al -1.93 -0.06 -2.25; Al 1.93 -0.06 -2.25; Ti 0.00 -1.99 -2.23"}, "the highest saddle, in r²SCAN": {"on a hop in which": "an atom of Al moves 2.62 Å", "that atom's nearest atoms' distances, Å": {"Ti": [2.61, 2.66], "Al": [2.63, 2.68, 2.83, 2.96, 3.06], "In": [2.91]}, "guest's nearest atoms' distances, Å": {"Al": [2.75, 2.76, 2.84, 2.87, 2.91, 2.96, 2.97, 2.97], "Ti": [2.87, 2.9, 2.95, 2.95]}, "guest's Bader charge, e": -1.03, "guest's Bader volume, Å³": 23.8, "guest's moment, μB": 0.0, "relaxation volume, Å³": 5.3, "atoms around the guest (x y z from it, Å)": "Al -1.96 1.94 0.00; Al 2.02 -1.88 -0.01; Al 2.01 2.01 0.00; Ti 0.08 -1.85 -2.19; Al 0.06 -1.85 2.20; Ti -1.84 0.10 2.24; Al -2.73 -1.03 0.00; Ti 2.00 0.08 2.16; Ti 0.06 2.00 -2.17; Al 0.08 2.02 2.17; Al -1.88 0.07 -2.30; Al 2.00 0.08 -2.19"}, "path": {"about": "Energies here are r²SCAN's with the quicker settings, over form A, which is the lowest with the final ones. These hops can be repeated without end, and each round advances the guest by 1.91 Å along [0 1 0] on average.", "forms": {"A": {"energy, eV": 0.0, "form": "The guest is on a site of Al, 0.1 Å from its centre. Empty site: Al (2.8 Å from the guest)."}, "B": {"energy, eV": 0.26, "form": "The guest is on a site of Al, 0.15 Å from its centre. Empty site: Al (2.6 Å from the guest)."}, "C": {"energy, eV": 0.53, "form": "The guest is on a site of Al, 0.01 Å from its centre. Empty site: Al (3.8 Å from the guest)."}}, "hops": [{"from": "B", "to": "C", "in which": "an atom of Al moves 2.62 Å", "top, eV": 1.02}, {"from": "C", "to": "B", "in which": "an atom of Al moves 2.62 Å", "top, eV": 1.02}, {"from": "B", "to": "B", "in which": "the guest moves 2.4 Å", "top, eV": 0.79}]}, "notes_on_the_results": {"doubts": ["A host atom's hop limits the path, and atoms can take wrong sites well under its top. Cycles with two host atoms on wrong sites weren't tried, so the barrier is an upper bound."]}, "run_times": ["r²SCAN relaxation of the perfect supercell, in our DFT code (108 atoms): 36 s on 16 vCPUs (AMD EPYC).", "r²SCAN single points at the full cutoff, on the fine mesh with a search for lower electronic states, and on the coarse mesh, in our DFT code, 9 runs (107 to 108 atoms): 431 to 2,397 s each on 16 vCPUs (AMD EPYC, Intel Xeon).", "single points in PBEsol, RPBE, optB86b-vdW, in our DFT code, 4 runs (107 to 108 atoms): 55 to 1,083 s each on 8 vCPUs (AMD EPYC, Intel Xeon).", "relaxations of a reference crystal or molecule in each functional, in our DFT code, 8 runs (1 to 4 atoms): 5 to 43 s each on 8 vCPUs (AMD EPYC, Intel Xeon).", "a search for forms and paths with the learned potential PET-MAD-S 1.6, which only proposes structures (107 atoms): 637 s on 8 vCPUs (Intel Xeon).", "a stretch of the search for the lowest path, which is many r²SCAN relaxations and elastic bands, in our DFT code (107 atoms): 1,762 s on 16 vCPUs (AMD EPYC).", "a search for single sites' forms with the learned potential PET-MAD-S 1.6, which only proposes structures, 2 runs (107 to 108 atoms): 81 to 367 s each on 4 vCPUs (Intel Xeon).", "r²SCAN relaxations of one site, in our DFT code, 2 runs (107 to 108 atoms): 60 to 139 s each on 8 vCPUs (AMD EPYC)."]}